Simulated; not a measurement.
{"series": "B in place of the X (X is the site's own atom), at the dangling bond that H102 leaves in a stack of HfO₂/SiO₂ on Si(001), and in stacks of the same bonding, by the channel's share of Ge", "what_changes": "the channel's share of Ge", "about": "These values are gathered from the members' own records, and the series may have further members that aren't given here. A pair of members is compared in the methods that have both. The methods disagree on it if two put it in opposite orders, each by more than any stated margin, and it's otherwise too close to tell if one is within that margin. Signs are counted likewise. A percentage is null where the mean size is within the margin. Agreement between methods doesn't show that they're right.", "quantities": [{"quantity": "the energy that passivation takes up, in eV, with atoms exchanged with their elements and the Fermi level at mid-gap in the material that each member names", "methods_and_checks": [{"for": ["0%: a dangling bond on Si, backed by two Si and one O, with Si"], "about": "Plane-wave PAW DFT, with waves that fade out about a cutoff of 510 eV and end at 561, the one k-point (¼, ¼, ¼) and 0.01 eV of Gaussian smearing. The meta-GGA r²SCAN and the screened hybrid HSE06 each relaxed all the atoms, at a fixed lattice. The learned potential PET-MAD proposed the forms. Each defect is in its lowest held charge, and a group such as OH is whole unless a note says otherwise. A layer's band edges are calculated apart, in the same functional on a k-mesh, and lined up by the potential at its inner atoms. They are the bulk material's, and lack a thin layer's confinement, though a monolayer's are those of the lone sheet. A crystal's have r²SCAN's shift from spin–orbit coupling, which nothing else has, and a glass's lie in the tails of its bands. Against 10 measured activation energies of H₂'s reaction with dangling bonds and of the H's loss, with zero-point terms, HSE06 was 0.35 eV off on average (16% of their size). That missed our marks, but beat predicting no change between like cases. The others' mean misses were: HISS 0.36 eV (17%), r²SCAN 0.39 eV (18%). At the Si and Ge of a channel, its barriers counted from H₂ in the gas were on average 0.33 eV too low (21%), and its energies to free an H atom 0.48 eV too high (18%). Some of the measured barriers count from H₂ dissolved in the oxide, which could move that first error by 0.1 eV (6%) either way. Those are all in Si, SiGe, SiC or SiO₂, and no other material's, passivant's or step's energy was checked. r²SCAN's anharmonic X–H stretches were on average 2.6% from 12 measured ones, some of them on free surfaces. That failed our check, as it did no better between like cases than predicting no change. Against 10 measured levels of dangling bonds at Si and SiC under SiO₂, HSE06 was 0.58 eV off on average (28% of the gap). That failed our check, as it did no better between like cases than predicting no change. On Si its +1/0 levels were on average 0.31 eV too low (28%), and its 0/−1 levels 0.13 eV too high (12%). On SiC those of a C adatom over a second-layer C, which may not be the measured centre, were 2.01 eV too high (62%). Against 46 measured levels of main-group defects in bulk crystals, placed in the middle of such stacks' channels, HSE06 gave a value for 43, and was 0.13 eV off on average (7% of the gap). That missed our marks, but beat predicting no change between like cases. Against 24 measured levels of transition metals placed likewise, HSE06 was 0.18 eV off on average (13% of the gap). That passed our check. Against 9 measured levels in insulators, which are less surely assigned, HSE06 gave a value for 7, and was 0.54 eV off on average (8% of the insulator's calculated gap), mostly too low. That missed our marks, but beat predicting no change between like cases. Against 36 measured valence offsets at insulators, HSE06 was 0.73 eV off on average (36% of their size), mostly too low. That missed our marks, but beat predicting no change between like cases. HSE06's isotropic hyperfine couplings were a median of 22% from 9 measured ones. That missed our marks, but beat predicting no change between like cases. For HfO₂/SiO₂ on Si(001), the HSE06 barrier for holes from Si into amorphous SiO₂, as a mean over its interfaces, is 0.61 eV (14%) under the median of 4 laboratories' measurements. For HfO₂/SiO₂ on Si(001), the HSE06 barrier for holes from amorphous HfO₂ into amorphous SiO₂, as a mean over its interfaces, is 0.54 eV (53%) under the median of 2 laboratories' measurements. For HfO₂/SiO₂ on Si(001), the HSE06 barrier for electrons from the valence edge of Si into amorphous SiO₂, as a mean over its interfaces, is 0.63 eV (15%) under the median of 2 laboratories' measurements. "}, {"for": ["25%: a dangling bond on Si, backed by one Ge, one O and one Si, with Si₀.₇₅Ge₀.₂₅"], "about": "Plane-wave PAW DFT, with waves that fade out about a cutoff of 510 eV and end at 561, the one k-point (¼, ¼, ¼) and 0.01 eV of Gaussian smearing. The meta-GGA r²SCAN and the screened hybrid HSE06 each relaxed all the atoms, at a fixed lattice. The learned potential PET-MAD proposed the forms. Each defect is in its lowest held charge, and a group such as OH is whole unless a note says otherwise. A layer's band edges are calculated apart, in the same functional on a k-mesh, and lined up by the potential at its inner atoms. They are the bulk material's, and lack a thin layer's confinement, though a monolayer's are those of the lone sheet. A crystal's have r²SCAN's shift from spin–orbit coupling, which nothing else has, and a glass's lie in the tails of its bands. Against 10 measured activation energies of H₂'s reaction with dangling bonds and of the H's loss, with zero-point terms, HSE06 was 0.35 eV off on average (16% of their size). That missed our marks, but beat predicting no change between like cases. The others' mean misses were: HISS 0.36 eV (17%), r²SCAN 0.39 eV (18%). At the Si and Ge of a channel, its barriers counted from H₂ in the gas were on average 0.33 eV too low (21%), and its energies to free an H atom 0.48 eV too high (18%). Some of the measured barriers count from H₂ dissolved in the oxide, which could move that first error by 0.1 eV (6%) either way. Those are all in Si, SiGe, SiC or SiO₂, and no other material's, passivant's or step's energy was checked. r²SCAN's anharmonic X–H stretches were on average 2.6% from 12 measured ones, some of them on free surfaces. That failed our check, as it did no better between like cases than predicting no change. Against 10 measured levels of dangling bonds at Si and SiC under SiO₂, HSE06 was 0.58 eV off on average (28% of the gap). That failed our check, as it did no better between like cases than predicting no change. On Si its +1/0 levels were on average 0.31 eV too low (28%), and its 0/−1 levels 0.13 eV too high (12%). On SiC those of a C adatom over a second-layer C, which may not be the measured centre, were 2.01 eV too high (62%). Against 46 measured levels of main-group defects in bulk crystals, placed in the middle of such stacks' channels, HSE06 gave a value for 43, and was 0.13 eV off on average (7% of the gap). That missed our marks, but beat predicting no change between like cases. Against 24 measured levels of transition metals placed likewise, HSE06 was 0.18 eV off on average (13% of the gap). That passed our check. Against 9 measured levels in insulators, which are less surely assigned, HSE06 gave a value for 7, and was 0.54 eV off on average (8% of the insulator's calculated gap), mostly too low. That missed our marks, but beat predicting no change between like cases. Against 36 measured valence offsets at insulators, HSE06 was 0.73 eV off on average (36% of their size), mostly too low. That missed our marks, but beat predicting no change between like cases. HSE06's isotropic hyperfine couplings were a median of 22% from 9 measured ones. That missed our marks, but beat predicting no change between like cases. For HfO₂/SiO₂ on Si₀.₇₅Ge₀.₂₅(001), the HSE06 barrier for holes from amorphous HfO₂ into amorphous SiO₂, as a mean over its interfaces, is 0.54 eV (53%) under the median of 2 laboratories' measurements. "}, {"for": ["50%: a dangling bond on Si, backed by one Ge, one O and one Si, with Si₀.₅Ge₀.₅"], "about": "Plane-wave PAW DFT, with waves that fade out about a cutoff of 510 eV and end at 561, the one k-point (¼, ¼, ¼) and 0.01 eV of Gaussian smearing. The meta-GGA r²SCAN and the screened hybrid HSE06 each relaxed all the atoms, at a fixed lattice. The learned potential PET-MAD proposed the forms. Each defect is in its lowest held charge, and a group such as OH is whole unless a note says otherwise. A layer's band edges are calculated apart, in the same functional on a k-mesh, and lined up by the potential at its inner atoms. They are the bulk material's, and lack a thin layer's confinement, though a monolayer's are those of the lone sheet. A crystal's have r²SCAN's shift from spin–orbit coupling, which nothing else has, and a glass's lie in the tails of its bands. Against 10 measured activation energies of H₂'s reaction with dangling bonds and of the H's loss, with zero-point terms, HSE06 was 0.35 eV off on average (16% of their size). That missed our marks, but beat predicting no change between like cases. The others' mean misses were: HISS 0.36 eV (17%), r²SCAN 0.39 eV (18%). At the Si and Ge of a channel, its barriers counted from H₂ in the gas were on average 0.33 eV too low (21%), and its energies to free an H atom 0.48 eV too high (18%). Some of the measured barriers count from H₂ dissolved in the oxide, which could move that first error by 0.1 eV (6%) either way. Those are all in Si, SiGe, SiC or SiO₂, and no other material's, passivant's or step's energy was checked. r²SCAN's anharmonic X–H stretches were on average 2.6% from 12 measured ones, some of them on free surfaces. That failed our check, as it did no better between like cases than predicting no change. Against 10 measured levels of dangling bonds at Si and SiC under SiO₂, HSE06 was 0.58 eV off on average (28% of the gap). That failed our check, as it did no better between like cases than predicting no change. On Si its +1/0 levels were on average 0.31 eV too low (28%), and its 0/−1 levels 0.13 eV too high (12%). On SiC those of a C adatom over a second-layer C, which may not be the measured centre, were 2.01 eV too high (62%). Against 46 measured levels of main-group defects in bulk crystals, placed in the middle of such stacks' channels, HSE06 gave a value for 43, and was 0.13 eV off on average (7% of the gap). That missed our marks, but beat predicting no change between like cases. Against 24 measured levels of transition metals placed likewise, HSE06 was 0.18 eV off on average (13% of the gap). That passed our check. Against 9 measured levels in insulators, which are less surely assigned, HSE06 gave a value for 7, and was 0.54 eV off on average (8% of the insulator's calculated gap), mostly too low. That missed our marks, but beat predicting no change between like cases. Against 36 measured valence offsets at insulators, HSE06 was 0.73 eV off on average (36% of their size), mostly too low. That missed our marks, but beat predicting no change between like cases. HSE06's isotropic hyperfine couplings were a median of 22% from 9 measured ones. That missed our marks, but beat predicting no change between like cases. For HfO₂/SiO₂ on Si₀.₅Ge₀.₅(001), the HSE06 barrier for holes from amorphous HfO₂ into amorphous SiO₂, as a mean over its interfaces, is 0.54 eV (53%) under the median of 2 laboratories' measurements. For HfO₂/SiO₂ on Si₀.₅Ge₀.₅(001), the HSE06 barrier for electrons from Si₀.₅Ge₀.₅ into amorphous SiO₂, as a mean over its interfaces, is 0.75 eV (24%) under one laboratory's measurement. "}], "members": [{"member": "0%: a dangling bond on Si, backed by two Si and one O, with Si", "note": "With the passivant: In HSE06's charge +2 and +1 every held start rebonded, so that the defect left the site at which it was made, or spread into the glass. A level to a charge that stayed includes that rearrangement, which needn't be undone when the carrier returns.", "HSE06": -0.37, "HISS": -0.3, "r²SCAN": -0.28}, {"member": "25%: a dangling bond on Si, backed by one Ge, one O and one Si, with Si₀.₇₅Ge₀.₂₅", "HSE06": -0.41, "HISS": -0.33, "r²SCAN": -0.32}, {"member": "50%: a dangling bond on Si, backed by one Ge, one O and one Si, with Si₀.₅Ge₀.₅", "HSE06": -0.38, "HISS": -0.31, "r²SCAN": -0.3}], "agreement": {"margin": 0.05, "all methods": {"on_each_member's_sign": {"agree": 3, "disagree": 0}, "on_each_pair's_order": {"agree": 0, "disagree": 0, "too_close_to_tell": 3}}, "HISS against HSE06": {"on_each_member's_sign": {"agree": 3, "disagree": 0}, "on_each_pair's_order": {"agree": 0, "disagree": 0, "too_close_to_tell": 3}, "mean_difference": 0.0733, "mean_absolute_difference_as_percent_of_the_mean_size": 19.0, "mean_absolute_difference_in_changes_between_members_as_percent_of_their_mean_size": null}, "r²SCAN against HSE06": {"on_each_member's_sign": {"agree": 3, "disagree": 0}, "on_each_pair's_order": {"agree": 0, "disagree": 0, "too_close_to_tell": 3}, "mean_difference": 0.0867, "mean_absolute_difference_as_percent_of_the_mean_size": 22.4, "mean_absolute_difference_in_changes_between_members_as_percent_of_their_mean_size": null}}}]}